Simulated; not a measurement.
{"formula": "Ti7WN8", "space_group": "Fm-3m", "property": "phonon-limited electrical resistivity", "method": {"name": "An attempt at harmonic phonons and their coupling to the electrons by linear response in PBEsol, with spin–orbit coupling", "program": "dft", "known_error": "In our tests on 16 heavy metals it gave 0.6 to 1.3 times the measured resistivities, and typically 0.85 times."}, "notes": ["The second relaxation has no spin–orbit coupling.", "It's in PBEsol since the DFT code's linear response in r²SCAN doesn't take spin–orbit coupling."], "values": {"resistivity_300K_microohm_cm": null}, "structure": {"cell": {"a": 8.484}, "sites": [["Ti", "4a", 0, 0, 0], ["Ti", "24d", 0, 0.25, 0.25], ["W", "4b", 0.5, 0.5, 0.5], ["N", "8c", 0.25, 0.25, 0.25], ["N", "24e", 0.247, 0, 0]], "relaxed_in": "r²SCAN", "starting_structure": "an ordered model of a disordered alloy, made by putting other elements into a structure from the Materials Project or the Crystallography Open Database and relaxing it with the learned potential PET-OMat"}, "ground_state": {"method": "r²SCAN", "program": "dft", "energy_above_hull_meV_per_atom": 53, "magnetic_order": "none"}, "notes_on_the_results": {"notes": ["No value is given. In PBEsol it has an imaginary harmonic phonon, of 12.9i meV at q = (0.5, 0.5, 0.5) in the reciprocal axes of the cell that is given. The crystal may distort, or be held by its atoms' own motion, or the functional may be wrong. Over the two modes of that frequency, Ti has 40% of the atoms' mean square displacement, N 39% and W 20%. Of the mean square motion between Ti and its nearest neighbours (N), 13% is along the bonds and the rest across them. The run stops at the first phonon past about 2.5i meV, so any that it hadn't reached may be more strongly imaginary. For the linear response, the crystal was first relaxed again in PBEsol, where its volume is 1.9% smaller."]}, "run_times": {"this_property": ["PBEsol single point, 2 runs (16 atoms): 5 s (4×4×4 k-mesh) and 8 s (9×9×9 k-mesh) on 4 vCPUs (AMD EPYC).", "PBEsol relaxation (16 atoms, 7×7×7 k-mesh, 5 steps): 9 s on 4 vCPUs (AMD EPYC).", "PBEsol+SOC DFPT electron–phonon coupling with its ground state, Boltzmann resistivity and Eliashberg equations, stopped early after an imaginary phonon (16 atoms, 6×6×6 k-mesh, 2×2×2 q-mesh): 14 min on 60 vCPUs (AMD EPYC).", "Together these used 14 vCPU-hours."]}}